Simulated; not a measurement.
{"material": "amorphous SiO₂/largely crystalline HfO₂ with an oxide layer of 50% Nb and 50% Ta", "family": "dipole layers between amorphous silica and largely crystalline hafnia", "design": {"dopant": "Nb", "codopant": "Ta", "share": 50}, "added_cations_1e14_per_cm2": {"Nb": 3.63, "Ta": 3.63}, "method": "Learned potentials made this structure. NEP89 quenched the two films, and PET-MAD relaxed them, and then, with every mass set to 25 u, melted the middle of the stack at 5000 K, held it at 3200 K for 4.5 ps, cooled it to 1400 K in 9 ps and then to 100 K, and relaxed it. r²SCAN at 500 eV (PAW, Γ point, dipole correction) then relaxed it for up to 12 steps, towards 0.12 eV/Å. Atoms tagged 0 stayed where the potentials put them, and those tagged 2 moved as one body. The undoped stacks' and crystalline oxides' values were calculated beforehand in the DFT code, with the same PAW files. A threshold shift is the vacuum step of a blank, which is the same stack with a layer of HfO₂, less this stack's.", "check_against_measurements": "This method missed its check: for six elements, differences between mean shifts were 0.32 V off, where 0.25 was allowed and predicting no change gives 0.44. That supports a large change's direction, and not its size. The other quantities are unchecked. No measured shift was compared for Nb.", "limits": "There is no silicon channel, gate metal or fixed charge, and the layer was put at the interface by hand. The potentials have no explicit long-range electrostatics. PET-MAD's energies favour large dipoles more than r²SCAN's do, so it probably exaggerates differences between layers. The slab's free faces can set its gap. The melt's height is fixed by an assumed volume for each oxide, which the added thickness mostly repeats.", "note": "This is one small glass. Its step scatters from glass to glass by 0.6 to 1.2 V, depending on the layer, so only the mean of many is a prediction. A state's shares are as the DFT code divides it among the atoms, and another division would give other shares.", "zero_of_the_shifts": "The blank only adds HfO₂ to HfO₂, which should shift nothing, yet its vacuum step lies 0.26 ± 0.05 V from that of the stack with no layer, for an unknown cause. So the zero of these shifts is unsure by about that much, and those from the blank were mostly more negative than the measured ones. This layer's mean shift is negative from the blank and positive from the stack with no layer, so the calculation doesn't show which way it moves a threshold.", "threshold_shift_of_all_cells_V": {"mean": -0.201, "standard_error": 0.067, "cells": 128, "mean_from_the_stack_with_no_layer": 0.063}, "r2SCAN": {"vacuum_step_hafnia_less_silica_eV": -1.164, "slab_gap_eV": 3.081, "highest_filled_state_shares": {"O": 0.93, "Si": 0.0, "Hf": 0.06, "Nb": 0.0, "Ta": 0.0}, "lowest_empty_state_shares": {"O": 0.32, "Si": 0.01, "Hf": 0.01, "Nb": 0.56, "Ta": 0.1}, "threshold_shift_V": -0.732, "largest_force_left_eV_per_angstrom": 0.292, "dopants": {"Nb": {"effective_coordination_number": 4.29, "oxygen_bond_angstrom": 1.893, "share_of_its_oxygens_on_Si": 0.22, "share_of_its_oxygens_on_Hf": 0.56}, "Ta": {"effective_coordination_number": 4.79, "oxygen_bond_angstrom": 1.92, "share_of_its_oxygens_on_Si": 0.37, "share_of_its_oxygens_on_Hf": 0.47}}, "Si_O_Si_bridges": 42, "oxygens_on_one_Si": 12, "O_O_bonds": 0}, "structure_from_the_learned_potentials": {"cell_angstrom": [10.5, 10.5, 30.0], "elements": "O O O O Si Si O Si Si Si Si O O Si O O O O Si O O O Si O O O Si Si O Si Si Si Si O O O O Si O O O Si O Si O O O O Si O O O O O O Si Si O Si O O O O O Si O O O O Si O O Hf O O O O O O O O O O O O O O Hf O Hf O Hf O O Hf O O O O O Hf Hf O Hf O O O O O Hf O Hf Hf Hf O Hf O Hf O Hf O O O O O O Hf Hf Hf O Hf O O O Hf Hf Hf O O O O Hf Hf O O Nb O O O O Ta O O Ta O O O O O Ta O O O Nb O Nb O Ta Nb O O O", "tags": "1110011010111111010010010010010001010111011110111000001101001110101001011121111211222112221122121211212122222221122212121212111222121121211211121111111111111111111111111111", "positions_angstrom": [[1.664, 4.869, 11.269], [1.051, 8.406, 14.474], [2.255, 3.606, 13.668], [1.158, 9.436, 7.332], [10.282, 9.322, 8.138], [7.49, 4.805, 11.469], [6.831, 3.706, 12.498], [3.871, 9.848, 6.646], [1.163, 4.076, 12.567], [7.702, 5.45, 6.598], [4.166, 0.098, 9.511], [5.215, 8.886, 12.501], [0.686, 6.812, 9.814], [8.49, 7.622, 12.266], [4.336, 6.875, 11.063], [0.081, 4.987, 13.363], [6.388, 6.367, 6.399], [0.857, 0.238, 11.977], [8.786, 3.986, 8.991], [4.925, 8.612, 6.476], [10.304, 4.426, 9.303], [4.45, 1.598, 8.968], [5.206, 7.167, 7.159], [6.521, 1.515, 14.686], [5.641, 7.363, 8.724], [8.546, 9.056, 5.558], [4.63, 7.37, 12.58], [4.771, 2.083, 7.455], [7.656, 3.997, 5.863], [1.086, 5.256, 9.799], [1.164, 9.407, 5.72], [3.706, 4.853, 8.055], [9.131, 0.048, 5.961], [4.756, 4.91, 9.259], [3.899, 6.18, 7.119], [8.154, 3.725, 10.443], [9.299, 10.493, 7.591], [9.544, 4.462, 14.47], [7.496, 8.586, 11.386], [0.504, 6.008, 20.935], [9.624, 7.906, 7.678], [0.537, 8.151, 10.673], [3.307, 7.329, 13.495], [0.117, 1.386, 12.802], [5.534, 9.883, 10.05], [0.422, 7.996, 5.312], [3.218, 0.286, 10.806], [6.588, 5.793, 10.638], [5.295, 6.289, 9.898], [3.931, 3.467, 7.223], [6.352, 2.299, 7.322], [4.395, 0.877, 6.411], [0.125, 0.099, 5.255], [2.744, 9.601, 5.462], [3.533, 8.593, 18.792], [2.284, 10.023, 11.866], [9.46, 7.758, 6.042], [10.005, 7.983, 11.887], [7.792, 2.586, 6.669], [8.871, 6.288, 5.822], [8.421, 5.981, 12.111], [0.363, 2.775, 12.015], [5.761, 6.436, 13.32], [8.246, 1.367, 5.679], [6.246, 9.65, 11.499], [8.867, 2.793, 7.88], [5.776, 4.741, 15.754], [2.251, 5.004, 8.753], [7.91, 5.144, 8.203], [2.651, 8.588, 14.32], [3.472, 9.816, 8.234], [10.487, 9.34, 9.716], [10.14, 0.714, 17.333], [5.584, 2.692, 20.699], [1.445, 9.563, 24.742], [4.201, 6.257, 17.365], [3.4, 4.003, 18.886], [8.276, 2.262, 20.941], [0.463, 9.592, 20.797], [6.688, 6.065, 24.745], [1.016, 7.842, 19.195], [8.718, 2.514, 17.483], [1.76, 7.813, 22.926], [9.503, 9.568, 24.693], [9.499, 6.072, 24.7], [3.424, 8.706, 15.709], [8.806, 0.248, 18.842], [5.54, 0.815, 24.314], [4.29, 4.322, 22.732], [8.132, 6.068, 23.223], [5.678, 9.463, 20.86], [4.439, 7.834, 20.577], [4.29, 0.815, 22.727], [7.016, 4.317, 22.93], [4.682, 8.216, 17.155], [7.015, 0.816, 22.929], [8.561, 7.821, 19.244], [4.246, 6.075, 24.69], [9.304, 10.293, 15.769], [3.104, 2.656, 21.091], [5.544, 4.317, 24.317], [4.565, 0.763, 20.59], [7.014, 7.817, 22.932], [9.981, 4.413, 20.75], [1.763, 0.815, 22.925], [9.542, 0.817, 22.739], [9.502, 2.566, 24.694], [6.689, 9.567, 24.745], [1.76, 4.319, 22.92], [2.878, 9.564, 23.209], [4.247, 9.568, 24.682], [9.784, 0.8, 20.672], [1.946, 2.556, 19.434], [0.297, 0.815, 24.32], [9.541, 4.319, 22.74], [5.54, 7.816, 24.318], [0.698, 0.94, 19.174], [0.298, 4.316, 24.321], [3.275, 6.113, 21.054], [0.295, 7.814, 24.324], [3.128, 9.561, 21.051], [1.444, 6.062, 24.744], [8.397, 9.652, 21.143], [1.445, 2.569, 24.736], [3.524, 1.313, 15.363], [5.754, 6.142, 20.686], [4.48, 4.499, 20.628], [2.88, 6.066, 23.212], [8.13, 9.567, 23.221], [4.247, 2.567, 24.681], [7.03, 2.608, 19.339], [6.689, 2.566, 24.741], [5.944, 4.47, 18.81], [3.225, 0.947, 19.104], [8.132, 2.566, 23.22], [10.04, 7.712, 20.66], [2.879, 2.568, 23.207], [0.451, 2.625, 20.905], [6.036, 7.868, 18.826], [9.542, 7.814, 22.739], [5.596, 10.098, 16.85], [7.344, 6.152, 19.346], [7.254, 9.474, 19.514], [4.289, 7.815, 22.729], [6.587, 0.632, 12.1], [1.755, 9.489, 19.184], [5.507, 2.497, 17.306], [3.144, 3.849, 16.206], [8.776, 3.088, 14.126], [2.881, 9.902, 13.362], [6.659, 6.142, 14.962], [1.061, 9.787, 17.426], [0.737, 1.514, 14.301], [9.463, 4.229, 17.557], [6.292, 7.574, 16.001], [8.329, 8.013, 13.844], [9.664, 7.548, 16.455], [1.133, 2.13, 16.914], [8.445, 6.086, 21.096], [7.48, 2.002, 13.154], [8.172, 5.562, 17.423], [10.386, 4.27, 15.849], [9.042, 0.994, 12.742], [9.759, 8.584, 15.115], [1.982, 8.551, 11.261], [5.264, 1.182, 16.07], [6.233, 0.75, 19.248], [4.535, 4.47, 17.331], [2.065, 2.539, 15.326], [8.411, 5.56, 14.734], [8.43, 4.261, 19.419], [0.434, 4.138, 18.769]]}, "structure_after_r2SCAN": {"cell_angstrom": [10.5, 10.5, 30.0], "elements": "O O O O Si Si O Si Si Si Si O O Si O O O O Si O O O Si O O O Si Si O Si Si Si Si O O O O Si O O O Si O Si O O O O Si O O O O O O Si Si O Si O O O O O Si O O O O Si O O Hf O O O O O O O O O O O O O O Hf O Hf O Hf O O Hf O O O O O Hf Hf O Hf O O O O O Hf O Hf Hf Hf O Hf O Hf O Hf O O O O O O Hf Hf Hf O Hf O O O Hf Hf Hf O O O O Hf Hf O O Nb O O O O Ta O O Ta O O O O O Ta O O O Nb O Nb O Ta Nb O O O", "tags": "1110011010111111010010010010010001010111011110111000001101001110101001011121111211222112221122121211212122222221122212121212111222121121211211121111111111111111111111111111", "positions_angstrom": [[1.555, 4.836, 11.314], [0.923, 8.566, 14.52], [2.05, 3.6, 13.74], [1.158, 9.436, 7.332], [10.282, 9.322, 8.138], [7.502, 4.824, 11.509], [6.895, 3.695, 12.545], [3.871, 9.848, 6.646], [0.979, 4.098, 12.621], [7.702, 5.45, 6.598], [4.161, 0.102, 9.518], [5.153, 8.959, 12.609], [0.691, 6.801, 9.83], [8.485, 7.662, 12.357], [4.386, 6.914, 11.186], [-0.081, 5.021, 13.434], [6.388, 6.367, 6.399], [0.77, 0.32, 11.839], [8.786, 3.986, 8.991], [4.925, 8.612, 6.476], [10.311, 4.415, 9.275], [4.45, 1.598, 8.968], [5.206, 7.167, 7.159], [6.401, 1.658, 14.849], [5.641, 7.363, 8.724], [8.546, 9.056, 5.558], [4.61, 7.427, 12.734], [4.771, 2.083, 7.455], [7.656, 3.997, 5.863], [1.078, 5.242, 9.805], [1.164, 9.407, 5.72], [3.706, 4.853, 8.055], [9.131, 0.048, 5.961], [4.719, 4.963, 9.288], [3.899, 6.18, 7.119], [8.168, 3.766, 10.455], [9.299, 10.493, 7.591], [9.34, 4.541, 14.529], [7.446, 8.623, 11.521], [-0.052, 6.305, 21.014], [9.624, 7.906, 7.678], [0.511, 8.144, 10.676], [3.223, 7.471, 13.577], [0.016, 1.361, 12.789], [5.507, 9.906, 10.134], [0.422, 7.996, 5.312], [3.159, 0.328, 10.758], [6.556, 5.764, 10.678], [5.281, 6.328, 9.956], [3.931, 3.467, 7.223], [6.352, 2.299, 7.322], [4.395, 0.877, 6.411], [0.125, 0.099, 5.255], [2.744, 9.601, 5.462], [3.071, 8.91, 18.856], [2.197, 10.089, 11.802], [9.46, 7.758, 6.042], [9.982, 8.0, 11.884], [7.792, 2.586, 6.669], [8.871, 6.288, 5.822], [8.392, 6.036, 12.134], [0.162, 2.807, 12.081], [5.693, 6.564, 13.599], [8.246, 1.367, 5.679], [6.196, 9.689, 11.606], [8.867, 2.793, 7.88], [5.3, 4.916, 15.882], [2.251, 5.004, 8.753], [7.91, 5.144, 8.203], [2.522, 8.76, 14.31], [3.472, 9.816, 8.234], [10.467, 9.327, 9.711], [9.679, 0.991, 17.383], [5.097, 3.089, 20.837], [0.936, 9.923, 24.839], [3.686, 6.524, 17.373], [2.888, 4.324, 18.989], [7.832, 2.72, 21.012], [-0.04, 9.947, 20.874], [6.179, 6.425, 24.842], [0.556, 8.144, 19.345], [8.372, 2.842, 17.443], [1.251, 8.172, 23.022], [8.994, 9.928, 24.789], [8.991, 6.432, 24.796], [3.22, 9.034, 15.725], [8.305, 0.606, 18.905], [5.032, 1.175, 24.41], [3.781, 4.682, 22.829], [7.623, 6.428, 23.32], [5.179, 9.805, 20.937], [3.94, 8.186, 20.669], [3.781, 1.175, 22.824], [6.507, 4.677, 23.026], [4.309, 8.462, 17.242], [6.506, 1.176, 23.026], [8.074, 8.146, 19.308], [3.737, 6.435, 24.787], [8.953, 10.357, 15.921], [2.616, 3.008, 21.198], [5.035, 4.676, 24.413], [4.077, 1.118, 20.713], [6.505, 8.177, 23.028], [9.423, 4.707, 20.814], [1.254, 1.175, 23.022], [9.033, 1.176, 22.836], [8.993, 2.926, 24.79], [6.18, 9.927, 24.842], [1.252, 4.679, 23.016], [2.369, 9.924, 23.306], [3.738, 9.928, 24.779], [9.291, 1.15, 20.745], [1.459, 2.89, 19.557], [-0.211, 1.174, 24.417], [9.032, 4.679, 22.837], [5.031, 8.176, 24.414], [0.206, 1.289, 19.214], [-0.211, 4.675, 24.417], [2.763, 6.477, 21.145], [-0.214, 8.174, 24.42], [2.629, 9.907, 21.135], [0.935, 6.421, 24.84], [7.883, 10.019, 21.214], [0.936, 2.928, 24.833], [3.428, 1.395, 15.538], [5.251, 6.486, 20.797], [3.945, 4.864, 20.729], [2.372, 6.426, 23.308], [7.621, 9.927, 23.318], [3.738, 2.927, 24.778], [6.484, 3.013, 19.46], [6.18, 2.926, 24.837], [5.41, 4.836, 18.923], [2.752, 1.299, 19.226], [7.623, 2.926, 23.316], [9.531, 8.038, 20.755], [2.37, 2.928, 23.304], [-0.034, 2.948, 21.018], [5.543, 8.174, 18.964], [9.034, 8.173, 22.836], [5.416, 10.33, 17.132], [6.804, 6.506, 19.441], [6.752, 9.835, 19.578], [3.781, 8.175, 22.826], [6.518, 0.669, 12.224], [1.282, 9.794, 19.291], [5.196, 2.78, 17.453], [2.744, 3.925, 16.319], [8.797, 3.034, 14.273], [2.758, 10.033, 13.311], [6.474, 6.235, 15.364], [0.612, 10.039, 17.524], [0.704, 1.382, 14.258], [8.984, 4.578, 17.56], [5.94, 7.798, 16.173], [8.426, 8.07, 13.939], [9.554, 7.52, 16.525], [0.705, 2.266, 16.772], [7.909, 6.416, 21.174], [7.434, 2.01, 13.291], [7.508, 5.83, 17.251], [10.056, 4.611, 15.984], [8.955, 0.937, 12.849], [9.679, 8.708, 15.298], [1.945, 8.586, 11.258], [5.148, 1.387, 16.255], [5.769, 1.147, 19.449], [4.036, 4.733, 17.405], [1.872, 2.495, 15.343], [8.054, 5.479, 14.647], [7.927, 4.682, 19.377], [-0.098, 4.393, 18.839]]}, "run_times": ["melt and quench of 2 cells with the learned potential PET-MAD, 64 runs (172 atoms): 2,566 to 5,999 s each on 4 vCPUs (AMD EPYC, Intel Xeon).", "r²SCAN relaxation, 128 runs (172 atoms): 135 to 1,030 s each on 16 vCPUs (AMD EPYC, Intel Xeon).", "HSE06 single point, 4 runs (172 atoms): 442 to 1,088 s each on 16 vCPUs (AMD EPYC, Intel Xeon)."]}